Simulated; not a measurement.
{"formula": "Cs3Bi3NpSe8", "space_group": "R-3m", "property": "Bader charges", "method": {"name": "r²SCAN+rVV10, with Bader's analysis of the density", "program": "our DFT code", "known_error": "In our tests on over 100 crystals, our DFT code's and VASP's mean charges of an element differed by 0.01 e in the median, and by about 0.3 e at most, in perchlorates, where our DFT code's match a calculation with all the electrons."}, "notes": ["A Bader charge is not an oxidation state: in a salt it's usually smaller, and in an alloy it also counts how the atoms share the space.", "Our own script averages the atoms' charges, and gives any maximum of the density on a bond between two like atoms of a non-metal or metalloid to those atoms.", "The values leave out spin–orbit coupling.", "The remaining notes are on the crystal's structure and ground state.", "A partly filled 5f shell has several states in r²SCAN, and a calculation can end in one that is up to 0.1 eV per atom above the lowest, with another gap and another ranking of the magnetic orders.", "The ground state's moments on neptunium are the spins alone, without the orbital moments that spin–orbit coupling brings. The real moments on neptunium, and their order, may be quite different, or they may vanish.", "r²SCAN puts the filled 5f levels of neptunium too high and the empty ones too low, so the real gap may be much wider than r²SCAN's.", "The ground state's band edges weren't searched for again with spin–orbit coupling, so its gap with that may be too wide. The ground state's two gaps alone don't show whether spin–orbit coupling has inverted the bands.", "With spin–orbit coupling a gap in r²SCAN+rVV10 is usually too narrow, unless the bands are inverted, so it needn't be nearer the real one than the gap without.", "r²SCAN+rVV10 can choose the wrong magnetic order, or give one to a crystal that really has none."], "caution": "The crystal's structure or ground state is in some doubt; see the notes after the results.", "values": {"mean_charges_e": {"Cs": 0.79, "Bi": 1.2, "Np": 1.9, "Se": -0.98}, "mean_basin_volumes_Å3": {"Cs": 38.2, "Bi": 24.0, "Np": 20.6, "Se": 37.0}}, "structure": {"cell": {"a": 8.47, "c": 25.495}, "sites": [["Cs", "9d", 0.5, 0, 0.5], ["Bi", "9e", 0.5, 0, 0], ["Np", "3a", 0, 0, 0], ["Se", "6c", 0, 0, 0.2688], ["Se", "18h", 0.161, 0.839, 0.0623]], "relaxed_in": "r²SCAN+rVV10", "starting_structure": "a calculated one from the Alexandria database"}, "ground_state": {"method": "r²SCAN+rVV10", "program": "our DFT code", "energy_above_hull_meV_per_atom": 0, "magnetic_order": "antiferromagnetic", "kind_of_order_is_decided_in_this_method": false}, "notes_on_the_results": {"notes": ["The basins leave out 5% of the cell, where the density is under 0.001 electrons per bohr³.", "The remaining notes are on the crystal's structure and ground state.", "The magnetic order is undecided, since the orders that were compared may have ended in different structures or states."]}, "run_times": {"this_property": ["Our DFT code, r²SCAN+rVV10 single point with Bader charges (30 atoms, 54 k-points, spin-polarised): 30 min on 16 vCPUs (Intel Xeon)."]}}